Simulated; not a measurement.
{"formula": "Rb3LaPm2S6", "space_group": "C2/m", "property": "refractive index and optical absorption", "method": {"name": "r²SCAN+rVV10 by independent particles, moved to HSE06's gap, without excitons, local fields, phonons or spin–orbit coupling", "program": "our DFT code", "known_error": "We have no test with 4f electrons held in the core, and in our tests on 54 other crystals with direct gaps over 1.2 eV, it missed the refractive index measured below the gap by 3% on average."}, "notes": ["The 4f electrons of Pm are held in the core, so every transition from or to them is missing, and the real crystal can absorb light below these onsets. r²SCAN+rVV10 misplaces the f levels of La, so the transitions from or to them are unreliable.", "The onsets share the error of HSE06's gap. In our tests on six semiconductors with 4f electrons in the core, HSE06's gap was narrower than the measured one, mostly an edge of absorption, by 0.35 eV on average and by up to 0.6.", "Coordinates of k are in the reciprocal axes of the conventional cell.", "The remaining notes are on the crystal's structure and ground state.", "Pm is calculated as trivalent, with its 4f electrons held in the core, so their moment and levels are left out. Its PAW file is pslibrary's, regenerated with an added f projector that was set by agreement with VASP.", "The gap in r²SCAN+rVV10 is usually too narrow, but the 4f levels that are left out, above all Pr's and Tb's, can really lie inside a wide gap, and make the real one narrower still."], "values": {"refractive_index_at_long_wavelengths": 2.15, "electronic_permittivity": 4.61, "refractive_index_at_589_nm": 2.25, "refractive_index_at_589_nm_by_polarisation": {"perpendicular to the ab plane": 2.16, "along b": 2.29, "along a": 2.29}, "birefringence_at_long_wavelengths": 0.103, "birefringence_at_589_nm": 0.129, "abbe_number": 14, "onset_of_direct_absorption_at_1_per_μm_eV": 3.63, "onset_above_band_gap_eV": 0.38, "onset_of_direct_absorption_at_10_per_μm_eV": 3.75, "direct_absorption_at_589_nm_per_μm": 0, "efficiency_of_an_ideal_solar_cell_0.5_μm_thick_by_direct_absorption_percent": 0.7}, "structure": {"cell": {"a": 7.284, "b": 12.618, "c": 7.996, "beta": 107.68}, "sites": [["Rb", "2a", 0, 0, 0], ["Rb", "4g", 0, 0.3339, 0], ["La", "2d", 0, 0.5, 0.5], ["Pm", "4h", 0, 0.1667, 0.5], ["S", "4i", 0.2275, 0, 0.6995], ["S", "8j", 0.2361, 0.3305, 0.6995]], "relaxed_in": "r²SCAN+rVV10", "starting_structure": "a calculated one from the Alexandria database"}, "ground_state": {"method": "r²SCAN+rVV10", "program": "our DFT code", "energy_above_hull_meV_per_atom": 1, "magnetic_order_without_4f_moments": "none"}, "notes_on_the_results": {"notes": ["Every transition is moved up by 0.60 eV, which makes the least direct gap 3.51 eV, as in HSE06. The band gap in HSE06 is 3.25 eV, and without phonons nothing is absorbed between the two.", "The transition across r²SCAN+rVV10's least direct gap, at a point near k = (0.52, 0.34, −0.45), is forbidden or nearly so: its Kane energy 2|p|²/m is under 0.01 eV. The first transition at that point whose mean Kane energy is 1 eV or more lies 0.18 eV higher.", "The polarisations' onsets lie close together: their spread, from where one reaches 1 per μm to where all do, is 0.03 eV.", "Up to 11 eV, the mean ε₂, smoothed by 0.1 eV, has peaks of 5.6 at 4.5 eV, 4.5 at 5.2 eV and 7.3 at 7.3 eV."]}, "run_times": {"this_property": ["Our DFT code, HSE06 single point with band energies (12 atoms, 30 k-points, bands at 5 k-points): 4.3 min on 16 vCPUs (Intel Xeon).", "Our DFT code, r²SCAN+rVV10 single point with independent-particle optics (12 atoms, 48 k-points, 132 bands, k·p interpolation between the k-points): 73 s on 4 vCPUs (Intel Xeon).", "Our DFT code, r²SCAN+rVV10 single point with independent-particle optics (12 atoms, 48 k-points, 1 k-point for the optics, 49 empty bands): 44 s on 4 vCPUs (Intel Xeon).", "Together these used 77 vCPU-minutes."]}}